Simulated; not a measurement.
{"subject": "A step of wet etching: the Si–Si bond of SiF₃–SiF₃, attacked in water by HO₂⁻, as an oxidant, with 3 further water molecules", "context": "The cluster is a free molecule that stands for one site of silicon, with no lattice to hold it. The etchant is met in the SC-1 clean. Clusters and etchants are crossed systematically, so this needn't be a workable etch, and one step's rate isn't a film's etch rate.", "cluster_smiles": "F[Si:1](F)(F)[Si:2](F)(F)F", "etchant_smiles": "[O-:3][OH:4]", "numbered_atoms": "1 is the centre, 2 leaves it, and 3 or an atom like it attacks, and parts from 4. Protons on N, O, S and halogens are free to move, so the names are of the starting forms.", "total_charge": -1, "method": {"search": "A learned potential (OrbMol-v2), with a correction for the solvent that we fitted to DFT, searched at random for the complexes, intermediates and saddles, with protons passing directly or by way of the other molecules. It kept only paths on which the named etchant breaks the named bond, though a water may bind the centre too, and which leave the cluster's other bonds whole. So an attack by another of the molecules, on another bond or on a capping group may be faster. Most of that search ran on a quicker network that we taught to copy the potential, which then refined the lowest. All structures are closed shells, so no path by way of radicals, or of the solid's own electrons and holes, was searched.", "structures_and_vibrations": "B3LYP-D4 in PySCF, in a C-PCM continuum of water with SMD's radii (but at least 2 Å for metals), then converged the lowest candidates, followed each saddle downhill to both its ends by relaxations in short steps, and gave the vibrations, by differences of its forces. Its basis is def2-SVP on H to F, and def2-TZVP on heavier atoms without the main groups' f functions, with diffuse functions on N, chalcogens and halogens. Every structure, vibration and energy here is from DFT or beyond. ", "energies": "Final energies are single points by PySCF, in the def2-TZVPD basis with density fitting, in SMD's continuum of water at 25 °C, with SMD18's radii for Br and I and at least 2 Å for each metal. Elements past Kr have def2's scalar-relativistic core potentials, and there is no other relativity, no spin–orbit coupling and no counterpoise correction. The second continuum is C-PCM, with 1.2 times the van der Waals radii (1.32 Å for H, and at least 2.4 Å for metals) and no surface tensions. The values in a vacuum are on the same structures. There most ions with two or more negative charges don't bind their last electrons, which only the basis holds in. CCSD(T) is a composite estimate of its basis limit in a vacuum, with ωB97M-V's solvation energy added: Hartree–Fock in quadruple zeta, MP2's correlation extrapolated from triple and quadruple zeta (both by PySCF), and Psi4's DLPNO-CCSD(T) less its local MP2 in triple zeta, with its normal cut-offs, but for a tight one on pairs and looser ones on triples. The bases are jun-cc-pV(n+d)Z for H, B to F and Al to Cl, cc-pwCVnZ for the d block, and aug-cc-pwCVnZ less its highest diffuse shell for the heavier p block, with core potentials from Cu on. The d block's outer cores and the heavier p block's d shells are correlated, and other cores are frozen. On 14 small reactions of ours, the local approximation was 0.014 eV (0.6% of their mean size) from canonical CCSD(T) on average, and at most 0.04 eV (3%), and bound every complex a little too weakly.", "charges_and_bond_orders": "Charges, Wiberg's bond orders (both in intrinsic atomic orbitals) and frontier levels are ωB97M-V's in SMD. Atoms are numbered by their lines in that point's own structure, and angles are in degrees.", "free_energies": "A free energy adds to each method's energy the zero-point and thermal terms of a rigid rotor and harmonic oscillator, with Grimme's free-rotor entropy for soft modes, at 1 mol/L. Each state is the lowest arrangement that was found for it, with no symmetry number or entropy of conformers, so values are for one bond. Changes of conformer and of hydrogen bonds, the moves of protons away from an intermediate's centre or within the reactants' and products' complexes, and a metal's uptake of water are all taken to be fast.", "barriers_and_rates": "The barrier is the largest rise in free energy along the path, from the separate reactants, their complex, or any intermediate that is reached before that rise's top. B3LYP-D4, with estimated thermal terms, judges which minima off the path are so reached. But where such a minimum seemed deep enough to raise the barrier, and its way in lay within about 30 kJ/mol of that top, ωB97M-V at 25 °C settles it for all methods. Every method's barrier is along the path that is lowest by ωB97M-V, which needn't be its own lowest. Rates are Eyring's, with no tunnelling or recrossing. The continuum is that of pure water at 25 °C at every temperature, which is a rough stand-in for a hot or concentrated bath, and its own entropy is counted in the energy. Bringing molecules together costs a gas's entropy here, so a barrier from the separate reactants probably grows too fast with temperature, by roughly 15 kJ/mol in 100 K, and these rates give no reliable activation energy."}, "known_errors": "These calculations missed their check against measurements, in every method. On 31 measured rates of molecules in water, ωB97M-V's barriers are 13 kJ/mol (17%) off on average, which is over a hundredfold in rate. It orders 49 of 53 clearly different pairs of molecules' rates rightly, but its differences are about as far off as the measured ones are large. Against 19 etch rates of Si, Ge and their compounds, each taken as one site's barrier, it's 27 kJ/mol (30%) off, and orders only 16 of 21 clear pairs rightly, so it doesn't predict selectivities. Its 22 activation energies are 30 kJ/mol (51%) too low on average. No molecule tested an oxidation, fluoride's attack on Si, or any bond of Si or Ge but Si–O, and nothing tested HfO₂, ZrO₂, a low-k film or any III–V compound but AlN. For Si–Si and Si–H bonds, ωB97M-V's barriers are 4 kJ/mol (5%) off on average against five etch rates of silicon, in baths with no oxidant. In our oxidations by peroxides, ωB97M-V is on average 14 kJ/mol (about 12% of the barrier) above CCSD(T) at 100 highest saddles whose O–O is over 1.7 Å, by up to 49, but on average level with it at 292 shorter ones. So a barrier with a long O–O is probably too high, and its choice between two mechanisms with unlike O–O lengths is unreliable. The products' complex is the lowest oxidised form that was found, which may lie further steps beyond the last saddle. In our own tests, three new searches in place of the one, with an earlier and less thorough way of following them up, moved 102 barriers by 4 kJ/mol (6%) on average, 13 of them by over 10, and by at most 26. Converging and vibrating the structures again in a triple-zeta basis on every atom moved 21 smaller cases' barriers by 1.2 kJ/mol (1.4%) on average, and by at most 4. The forces leave out the grid's response. Adding it, on a finer grid, moved 34 structures' free energies by 0.3 kJ/mol on average (0.4% of a typical barrier), and by at most 3.", "separate_reactants": {"about": "The zero of every level is the cluster alone at 1 mol/L, and the etchant together with its waters at 1 mol/L, each in the continuum. The etchant's waters are arranged as in a further search, for forms with fewer hydrogen bonds, whose softer vibrations lower the free energy. ", "cluster": {"centre": "Si2", "centre's_charge": 1.69, "centre's_neighbours": [{"atoms": "Si2–Si5", "group": "Si(F)(F)(F), which leaves", "length_ang": 2.329, "bond_order": 0.83, "charge": 1.69}, {"atoms": "Si2–F1", "group": "F", "length_ang": 1.587, "bond_order": 0.66, "charge": -0.56, "hydrogen_bonds_accepted": 0, "angle_from_the_leaving_atom": 111}, {"atoms": "Si2–F3", "group": "F", "length_ang": 1.587, "bond_order": 0.66, "charge": -0.56, "hydrogen_bonds_accepted": 0, "angle_from_the_leaving_atom": 111}, {"atoms": "Si2–F4", "group": "F", "length_ang": 1.587, "bond_order": 0.66, "charge": -0.56, "hydrogen_bonds_accepted": 0, "angle_from_the_leaving_atom": 111}], "highest_filled_eV": -12.473, "lowest_empty_eV": 0.838, "imaginary_modes_counted_as_real_per_cm": ["28i"]}, "etchant_with_its_waters": {"molecules": "HO₂⁻ + 3 H₂O", "highest_filled_eV": -8.871, "imaginary_modes_counted_as_real_per_cm": ["54i"]}}, "mechanism": "oxidation in several steps", "lowest_path_found": [{"point": "the reactants' complex", "molecules": "Si₂F₆ + HO₂⁻ + 3 H₂O", "free_energy_at_25_C_kJ_per_mol": {"ωB97M-V": 28.2, "PBE0-D3(BJ)": 36.4, "r²SCAN-D4": 28.9, "LC-ωPBE-D3(BJ)": 35.3, "ωB97M-V in C-PCM": 41.2}, "energy_without_thermal_terms_by_ωB97M-V_kJ_per_mol": -34.4, "centre": "Si2", "centre's_charge": 1.63, "centre's_neighbours": [{"atoms": "Si2–Si5", "group": "Si(F)(F)(F), which leaves", "length_ang": 2.31, "bond_order": 0.83, "charge": 1.66}, {"atoms": "Si2–F1", "group": "F", "length_ang": 1.598, "bond_order": 0.64, "charge": -0.57, "hydrogen_bonds_accepted": 0, "angle_from_the_leaving_atom": 109}, {"atoms": "Si2–F3", "group": "F", "length_ang": 1.587, "bond_order": 0.66, "charge": -0.56, "hydrogen_bonds_accepted": 0, "angle_from_the_leaving_atom": 113}, {"atoms": "Si2–F4", "group": "F", "length_ang": 1.592, "bond_order": 0.65, "charge": -0.56, "hydrogen_bonds_accepted": 0, "angle_from_the_leaving_atom": 113}]}, {"point": "saddle 1", "what": "Between the two ends of its descents, Si2–O9 forms.", "unstable_mode_per_cm": "49i", "that_mode_mostly_changes": ["Si2–O9"], "free_energy_at_25_C_kJ_per_mol": {"ωB97M-V": 29.9, "PBE0-D3(BJ)": 41.7, "r²SCAN-D4": 32.1, "LC-ωPBE-D3(BJ)": 38.9, "ωB97M-V in C-PCM": 37.6}, "energy_without_thermal_terms_by_ωB97M-V_kJ_per_mol": -29.7, "centre": "Si2", "centre's_charge": 1.62, "centre's_neighbours": [{"atoms": "Si2–Si5", "group": "Si(F)(F)(F), which leaves", "length_ang": 2.312, "bond_order": 0.83, "charge": 1.65}, {"atoms": "Si2–F1", "group": "F", "length_ang": 1.6, "bond_order": 0.63, "charge": -0.57, "hydrogen_bonds_accepted": 0, "angle_from_the_leaving_atom": 109}, {"atoms": "Si2–F3", "group": "F", "length_ang": 1.588, "bond_order": 0.65, "charge": -0.56, "hydrogen_bonds_accepted": 0, "angle_from_the_leaving_atom": 111}, {"atoms": "Si2–F4", "group": "F", "length_ang": 1.592, "bond_order": 0.65, "charge": -0.56, "hydrogen_bonds_accepted": 0, "angle_from_the_leaving_atom": 111}, {"atoms": "Si2–O9", "group": "O(O)", "length_ang": 3.186, "bond_order": 0.04, "charge": -0.6, "hydrogen_bonds_accepted": 2, "angle_from_the_leaving_atom": 175}]}, {"point": "intermediate 1", "what": "an adduct", "molecules": "Si₂HO₂F₆⁻ + 3 H₂O", "free_energy_at_25_C_kJ_per_mol": {"ωB97M-V": -93.6, "PBE0-D3(BJ)": -85.9, "r²SCAN-D4": -88.0, "LC-ωPBE-D3(BJ)": -86.4, "ωB97M-V in C-PCM": -104.4}, "energy_without_thermal_terms_by_ωB97M-V_kJ_per_mol": -171.7, "centre": "Si2", "centre's_charge": 1.65, "centre's_neighbours": [{"atoms": "Si2–Si5", "group": "Si(F)(F)(F), which leaves", "length_ang": 2.381, "bond_order": 0.76, "charge": 1.48}, {"atoms": "Si2–F1", "group": "F", "length_ang": 1.649, "bond_order": 0.56, "charge": -0.61, "hydrogen_bonds_accepted": 0, "angle_from_the_leaving_atom": 91}, {"atoms": "Si2–F3", "group": "F", "length_ang": 1.67, "bond_order": 0.53, "charge": -0.62, "hydrogen_bonds_accepted": 0, "angle_from_the_leaving_atom": 176}, {"atoms": "Si2–F4", "group": "F", "length_ang": 1.65, "bond_order": 0.56, "charge": -0.61, "hydrogen_bonds_accepted": 0, "angle_from_the_leaving_atom": 90}, {"atoms": "Si2–O9", "group": "O(O)", "length_ang": 1.723, "bond_order": 0.61, "charge": -0.53, "hydrogen_bonds_accepted": 1, "angle_from_the_leaving_atom": 91}]}, {"point": "saddle 2", "what": "Between the two ends of its descents, Si2–O13 forms.", "unstable_mode_per_cm": "53i", "that_mode_mostly_changes": ["Si2–O13"], "free_energy_at_25_C_kJ_per_mol": {"ωB97M-V": -84.0, "PBE0-D3(BJ)": -65.7, "r²SCAN-D4": -75.8, "LC-ωPBE-D3(BJ)": -71.2, "ωB97M-V in C-PCM": -91.9}, "energy_without_thermal_terms_by_ωB97M-V_kJ_per_mol": -166.1, "centre": "Si2", "centre's_charge": 1.6, "centre's_neighbours": [{"atoms": "Si2–Si5", "group": "Si(F)(F)(F), which leaves", "length_ang": 2.334, "bond_order": 0.8, "charge": 1.52}, {"atoms": "Si2–F1", "group": "F", "length_ang": 1.646, "bond_order": 0.57, "charge": -0.6, "hydrogen_bonds_accepted": 0, "angle_from_the_leaving_atom": 145}, {"atoms": "Si2–F3", "group": "F", "length_ang": 1.704, "bond_order": 0.49, "charge": -0.61, "hydrogen_bonds_accepted": 1, "angle_from_the_leaving_atom": 90}, {"atoms": "Si2–F4", "group": "F", "length_ang": 1.64, "bond_order": 0.57, "charge": -0.61, "hydrogen_bonds_accepted": 0, "angle_from_the_leaving_atom": 109}, {"atoms": "Si2–O9", "group": "O(O)", "length_ang": 1.79, "bond_order": 0.51, "charge": -0.54, "hydrogen_bonds_accepted": 1, "angle_from_the_leaving_atom": 91}, {"atoms": "Si2–O13", "group": "OH₂", "length_ang": 2.744, "bond_order": 0.08, "charge": -0.78, "hydrogen_bonds_accepted": 0, "angle_from_the_leaving_atom": 66}]}, {"point": "intermediate 2", "what": "an adduct", "molecules": "Si₂H₃O₃F₆⁻ + 2 H₂O", "free_energy_at_25_C_kJ_per_mol": {"ωB97M-V": -93.0, "PBE0-D3(BJ)": -75.1, "r²SCAN-D4": -81.3, "LC-ωPBE-D3(BJ)": -83.0, "ωB97M-V in C-PCM": -96.3}, "energy_without_thermal_terms_by_ωB97M-V_kJ_per_mol": -177.6, "centre": "Si2", "centre's_charge": 1.61, "centre's_neighbours": [{"atoms": "Si2–Si5", "group": "Si(F)(F)(F), which leaves", "length_ang": 2.378, "bond_order": 0.75, "charge": 1.45}, {"atoms": "Si2–F1", "group": "F", "length_ang": 1.693, "bond_order": 0.5, "charge": -0.64, "hydrogen_bonds_accepted": 0, "angle_from_the_leaving_atom": 93}, {"atoms": "Si2–F3", "group": "F", "length_ang": 1.68, "bond_order": 0.52, "charge": -0.64, "hydrogen_bonds_accepted": 0, "angle_from_the_leaving_atom": 172}, {"atoms": "Si2–F4", "group": "F", "length_ang": 1.697, "bond_order": 0.49, "charge": -0.65, "hydrogen_bonds_accepted": 0, "angle_from_the_leaving_atom": 92}, {"atoms": "Si2–O9", "group": "O(O)", "length_ang": 1.782, "bond_order": 0.53, "charge": -0.58, "hydrogen_bonds_accepted": 0, "angle_from_the_leaving_atom": 90}, {"atoms": "Si2–O13", "group": "OH₂", "length_ang": 2.014, "bond_order": 0.32, "charge": -0.71, "hydrogen_bonds_accepted": 0, "angle_from_the_leaving_atom": 86}]}, {"point": "saddle 3", "what": "Between the two ends of its descents, Si5–O10 forms, Si2–Si5 breaks, O9–O10 breaks, H16 moves from O11 to O12, H18 moves from O12 to O13 and H19 moves from O13 to O9.", "unstable_mode_per_cm": "407i", "that_mode_mostly_changes": ["O9–O10", "Si5–O10"], "free_energy_at_25_C_kJ_per_mol": {"ωB97M-V": -61.2, "PBE0-D3(BJ)": -60.8, "r²SCAN-D4": -91.9, "LC-ωPBE-D3(BJ)": -36.3, "ωB97M-V in C-PCM": -69.9}, "energy_without_thermal_terms_by_ωB97M-V_kJ_per_mol": -141.4, "centre": "Si2", "centre's_charge": 1.72, "centre's_neighbours": [{"atoms": "Si2–Si5", "group": "Si(F)(F)(F)(O), which leaves", "length_ang": 2.428, "bond_order": 0.55, "charge": 1.53}, {"atoms": "Si2–F1", "group": "F", "length_ang": 1.65, "bond_order": 0.56, "charge": -0.62, "hydrogen_bonds_accepted": 0, "angle_from_the_leaving_atom": 160}, {"atoms": "Si2–F3", "group": "F", "length_ang": 1.686, "bond_order": 0.51, "charge": -0.64, "hydrogen_bonds_accepted": 0, "angle_from_the_leaving_atom": 94}, {"atoms": "Si2–F4", "group": "F", "length_ang": 1.669, "bond_order": 0.52, "charge": -0.63, "hydrogen_bonds_accepted": 0, "angle_from_the_leaving_atom": 100}, {"atoms": "Si2–O10", "group": "O(O)(Si)", "length_ang": 1.74, "bond_order": 0.57, "charge": -0.59, "hydrogen_bonds_accepted": 0, "angle_from_the_leaving_atom": 60}, {"atoms": "Si2–O11", "group": "OH₂", "length_ang": 1.973, "bond_order": 0.34, "charge": -0.71, "hydrogen_bonds_accepted": 0, "angle_from_the_leaving_atom": 85}], "other_changing_bonds": [{"atoms": "Si5–O10", "length_ang": 2.181, "bond_order": 0.32}, {"atoms": "O9–O10", "length_ang": 1.619, "bond_order": 0.74}]}, {"point": "the products' complex", "molecules": "Si₂H₃O₃F₆⁻ + 2 H₂O", "free_energy_at_25_C_kJ_per_mol": {"ωB97M-V": -664.1, "PBE0-D3(BJ)": -634.0, "r²SCAN-D4": -655.6, "LC-ωPBE-D3(BJ)": -652.3, "ωB97M-V in C-PCM": -672.9}, "energy_without_thermal_terms_by_ωB97M-V_kJ_per_mol": -762.3, "centre": "Si2", "centre's_charge": 2.04, "centre's_neighbours": [{"atoms": "Si2–Si5", "group": "Si(F)(F)(F)(O)(O), which leaves", "length_ang": 3.164, "bond_order": 0, "charge": 2.0}, {"atoms": "Si2–F1", "group": "F", "length_ang": 1.628, "bond_order": 0.6, "charge": -0.6, "hydrogen_bonds_accepted": 0}, {"atoms": "Si2–F3", "group": "F", "length_ang": 1.668, "bond_order": 0.55, "charge": -0.63, "hydrogen_bonds_accepted": 0}, {"atoms": "Si2–F4", "group": "F", "length_ang": 1.628, "bond_order": 0.6, "charge": -0.6, "hydrogen_bonds_accepted": 0}, {"atoms": "Si2–O9", "group": "O(Si)", "length_ang": 1.614, "bond_order": 0.73, "charge": -1.03, "hydrogen_bonds_accepted": 0}, {"atoms": "Si2–O12", "group": "OH₂", "length_ang": 1.894, "bond_order": 0.41, "charge": -0.72, "hydrogen_bonds_accepted": 0}]}], "barrier": {"at_25_C_kJ_per_mol": {"ωB97M-V": 32.4, "PBE0-D3(BJ)": 41.7, "r²SCAN-D4": 32.1, "LC-ωPBE-D3(BJ)": 50.1, "ωB97M-V in C-PCM": 41.2}, "range_over_the_methods_kJ_per_mol": 18.0, "that_range_as_percent_of_ωB97M-V's_barrier": 56, "by_ωB97M-V_it_runs": "from intermediate 1 to saddle 3", "its_parts_by_ωB97M-V_kJ_per_mol": {"energy_in_a_vacuum": 62.5, "the_continuum": -32.3, "zero_point_energy": -2.8, "thermal_enthalpy": -3.0, "minus_T_times_entropy": 7.9}, "the_same_rise_by_the_structures'_B3LYP-D4_kJ_per_mol": 23.3}, "rates": [{"celsius": 25, "barrier_by_ωB97M-V_kJ_per_mol": 32.4, "log10_of_the_rate_per_second_with_1_mol_per_L_of_etchant": {"ωB97M-V": 7.1, "PBE0-D3(BJ)": 5.5, "r²SCAN-D4": 7.2, "LC-ωPBE-D3(BJ)": 4.0, "ωB97M-V in C-PCM": 5.6}}, {"celsius": 80, "barrier_by_ωB97M-V_kJ_per_mol": 39.9, "log10_of_the_rate_per_second_with_1_mol_per_L_of_etchant": {"ωB97M-V": 7.0, "PBE0-D3(BJ)": 5.2, "r²SCAN-D4": 6.6, "LC-ωPBE-D3(BJ)": 5.3, "ωB97M-V in C-PCM": 5.3}}], "another_path": {"mechanism": "oxidation in several steps", "points": ["the reactants' complex", "saddle 1", "intermediate 1", {"point": "saddle 4", "what": "Between the two ends of its descents, Si2–O13 forms, Si5–O9 forms, Si2–Si5 breaks, O9–O10 breaks and H20 moves from O13 to O10.", "unstable_mode_per_cm": "432i", "that_mode_mostly_changes": ["O9–O10", "Si5–O9"], "free_energy_at_25_C_kJ_per_mol": {"ωB97M-V": -61.0, "PBE0-D3(BJ)": -69.6, "r²SCAN-D4": -105.0, "LC-ωPBE-D3(BJ)": -30.4, "ωB97M-V in C-PCM": -70.0}, "energy_without_thermal_terms_by_ωB97M-V_kJ_per_mol": -135.6, "centre": "Si2", "centre's_charge": 1.8, "centre's_neighbours": [{"atoms": "Si2–Si5", "group": "Si(F)(F)(F)(O), which leaves", "length_ang": 2.458, "bond_order": 0.51, "charge": 1.56}, {"atoms": "Si2–F1", "group": "F", "length_ang": 1.63, "bond_order": 0.59, "charge": -0.6, "hydrogen_bonds_accepted": 0, "angle_from_the_leaving_atom": 158}, {"atoms": "Si2–F3", "group": "F", "length_ang": 1.624, "bond_order": 0.58, "charge": -0.59, "hydrogen_bonds_accepted": 0, "angle_from_the_leaving_atom": 96}, {"atoms": "Si2–F4", "group": "F", "length_ang": 1.624, "bond_order": 0.59, "charge": -0.59, "hydrogen_bonds_accepted": 0, "angle_from_the_leaving_atom": 97}, {"atoms": "Si2–O9", "group": "O(O)(Si)", "length_ang": 1.674, "bond_order": 0.69, "charge": -0.62, "hydrogen_bonds_accepted": 0, "angle_from_the_leaving_atom": 59}], "other_changing_bonds": [{"atoms": "Si5–O9", "length_ang": 2.155, "bond_order": 0.34}, {"atoms": "O9–O10", "length_ang": 1.659, "bond_order": 0.69}]}, "the products' complex"], "barrier_at_25_C_kJ_per_mol": {"ωB97M-V": 32.6, "PBE0-D3(BJ)": 41.7, "r²SCAN-D4": 32.1, "LC-ωPBE-D3(BJ)": 56.0, "ωB97M-V in C-PCM": 41.2}}, "other_minima": [{"point": "intermediate 3", "what": "an adduct", "molecules": "Si₂H₃O₃F₆⁻ + 2 H₂O", "free_energy_at_25_C_kJ_per_mol": {"ωB97M-V": -75.3, "PBE0-D3(BJ)": -65.5, "r²SCAN-D4": -73.6, "LC-ωPBE-D3(BJ)": -70.2, "ωB97M-V in C-PCM": -81.4}, "energy_without_thermal_terms_by_ωB97M-V_kJ_per_mol": -165.1, "centre": "Si2", "centre's_charge": 1.54, "centre's_neighbours": [{"atoms": "Si2–Si5", "group": "Si(F)(F)(F)(O), which leaves", "length_ang": 2.327, "bond_order": 0.82, "charge": 1.54}, {"atoms": "Si2–F1", "group": "F", "length_ang": 1.64, "bond_order": 0.59, "charge": -0.6, "hydrogen_bonds_accepted": 0, "angle_from_the_leaving_atom": 120}, {"atoms": "Si2–F3", "group": "F", "length_ang": 1.723, "bond_order": 0.46, "charge": -0.62, "hydrogen_bonds_accepted": 1, "angle_from_the_leaving_atom": 93}, {"atoms": "Si2–F4", "group": "F", "length_ang": 1.73, "bond_order": 0.47, "charge": -0.63, "hydrogen_bonds_accepted": 0, "angle_from_the_leaving_atom": 91}, {"atoms": "Si2–O9", "group": "O(O)", "length_ang": 1.719, "bond_order": 0.64, "charge": -0.55, "hydrogen_bonds_accepted": 0, "angle_from_the_leaving_atom": 124}]}, {"point": "intermediate 4", "what": "an adduct", "molecules": "Si₂O₂F₆²⁻ + H₃O⁺ + 2 H₂O", "free_energy_at_25_C_kJ_per_mol": {"ωB97M-V": -73.5, "PBE0-D3(BJ)": -69.5, "r²SCAN-D4": -75.6, "LC-ωPBE-D3(BJ)": -68.2, "ωB97M-V in C-PCM": -71.9}, "energy_without_thermal_terms_by_ωB97M-V_kJ_per_mol": -154.2, "centre": "Si2", "centre's_charge": 1.54, "centre's_neighbours": [{"atoms": "Si2–Si5", "group": "Si(F)(F)(F)(O), which leaves", "length_ang": 2.357, "bond_order": 0.79, "charge": 1.52}, {"atoms": "Si2–F1", "group": "F", "length_ang": 1.651, "bond_order": 0.57, "charge": -0.61, "hydrogen_bonds_accepted": 0, "angle_from_the_leaving_atom": 137}, {"atoms": "Si2–F3", "group": "F", "length_ang": 1.687, "bond_order": 0.52, "charge": -0.64, "hydrogen_bonds_accepted": 0, "angle_from_the_leaving_atom": 100}, {"atoms": "Si2–F4", "group": "F", "length_ang": 1.661, "bond_order": 0.55, "charge": -0.59, "hydrogen_bonds_accepted": 1, "angle_from_the_leaving_atom": 115}, {"atoms": "Si2–O10", "group": "O(O)", "length_ang": 1.808, "bond_order": 0.51, "charge": -0.6, "hydrogen_bonds_accepted": 0, "angle_from_the_leaving_atom": 76}], "imaginary_modes_counted_as_real_per_cm": ["19i"]}], "ways_into_side_wells": [{"from": "intermediate 1", "to": "an intermediate with the bond whole", "point": "saddle 5", "what": "Between the two ends of its descents, Si5–O9 forms, Si2–O10 breaks, H14 moves from O11 to O10, H15 moves from O13 to O11 and H19 moves from O9 to O13.", "unstable_mode_per_cm": "657i", "that_mode_mostly_changes": ["O13–H15", "O11–H15"], "free_energy_at_25_C_kJ_per_mol": {"ωB97M-V": -59.4, "PBE0-D3(BJ)": -56.1, "r²SCAN-D4": -65.8, "LC-ωPBE-D3(BJ)": -57.2, "ωB97M-V in C-PCM": -55.4}, "energy_without_thermal_terms_by_ωB97M-V_kJ_per_mol": -133.8, "centre": "Si2", "centre's_charge": 1.53, "centre's_neighbours": [{"atoms": "Si2–Si5", "group": "Si(F)(F)(F)(O), which leaves", "length_ang": 2.352, "bond_order": 0.79, "charge": 1.54}, {"atoms": "Si2–F1", "group": "F", "length_ang": 1.643, "bond_order": 0.58, "charge": -0.61, "hydrogen_bonds_accepted": 0, "angle_from_the_leaving_atom": 116}, {"atoms": "Si2–F3", "group": "F", "length_ang": 1.646, "bond_order": 0.58, "charge": -0.61, "hydrogen_bonds_accepted": 0, "angle_from_the_leaving_atom": 133}, {"atoms": "Si2–F4", "group": "F", "length_ang": 1.681, "bond_order": 0.53, "charge": -0.64, "hydrogen_bonds_accepted": 0, "angle_from_the_leaving_atom": 103}, {"atoms": "Si2–O10", "group": "O(O)", "length_ang": 1.874, "bond_order": 0.42, "charge": -0.52, "hydrogen_bonds_accepted": 2, "angle_from_the_leaving_atom": 74}], "other_changing_bonds": [{"atoms": "Si5–O9", "length_ang": 1.849, "bond_order": 0.45}, {"atoms": "O9–H19", "length_ang": 1.61, "bond_order": 0.15}, {"atoms": "O10–H14", "length_ang": 1.614, "bond_order": 0.15}, {"atoms": "O11–H15", "length_ang": 1.202, "bond_order": 0.43}, {"atoms": "O13–H15", "length_ang": 1.223, "bond_order": 0.41}]}, {"from": "an intermediate with the bond whole", "to": "an adduct", "point": "saddle 6", "what": "Between the two ends of its descents, Si2–O13 forms and H19 moves from O13 to O11.", "unstable_mode_per_cm": "358i", "that_mode_mostly_changes": ["O13–H19", "O11–H19"], "free_energy_at_25_C_kJ_per_mol": {"ωB97M-V": -55.4, "PBE0-D3(BJ)": -48.1, "r²SCAN-D4": -57.8, "LC-ωPBE-D3(BJ)": -53.9, "ωB97M-V in C-PCM": -59.5}, "energy_without_thermal_terms_by_ωB97M-V_kJ_per_mol": -129.9, "centre": "Si2", "centre's_charge": 1.54, "centre's_neighbours": [{"atoms": "Si2–Si5", "group": "Si(F)(F)(F)(O), which leaves", "length_ang": 2.341, "bond_order": 0.81, "charge": 1.54}, {"atoms": "Si2–F1", "group": "F", "length_ang": 1.714, "bond_order": 0.49, "charge": -0.65, "hydrogen_bonds_accepted": 0, "angle_from_the_leaving_atom": 91}, {"atoms": "Si2–F3", "group": "F", "length_ang": 1.648, "bond_order": 0.58, "charge": -0.61, "hydrogen_bonds_accepted": 0, "angle_from_the_leaving_atom": 128}, {"atoms": "Si2–F4", "group": "F", "length_ang": 1.647, "bond_order": 0.58, "charge": -0.61, "hydrogen_bonds_accepted": 0, "angle_from_the_leaving_atom": 122}, {"atoms": "Si2–O13", "group": "OH", "length_ang": 1.838, "bond_order": 0.48, "charge": -0.82, "hydrogen_bonds_accepted": 1, "angle_from_the_leaving_atom": 90}], "other_changing_bonds": [{"atoms": "O11–H19", "length_ang": 1.141, "bond_order": 0.49}, {"atoms": "O13–H19", "length_ang": 1.291, "bond_order": 0.35}], "other_imaginary_modes_counted_as_real_per_cm": ["38i"]}, {"from": "an adduct", "to": "an adduct", "point": "saddle 7", "what": "Between the two ends of its descents, Si5–O10 breaks and H14 moves from O11 to O10.", "unstable_mode_per_cm": "486i", "that_mode_mostly_changes": ["O11–H14", "O10–H14"], "free_energy_at_25_C_kJ_per_mol": {"ωB97M-V": -71.7, "PBE0-D3(BJ)": -65.5, "r²SCAN-D4": -77.6, "LC-ωPBE-D3(BJ)": -68.7, "ωB97M-V in C-PCM": -74.7}, "energy_without_thermal_terms_by_ωB97M-V_kJ_per_mol": -152.4, "centre": "Si2", "centre's_charge": 1.56, "centre's_neighbours": [{"atoms": "Si2–Si5", "group": "Si(F)(F)(F)(O), which leaves", "length_ang": 2.342, "bond_order": 0.79, "charge": 1.52}, {"atoms": "Si2–F1", "group": "F", "length_ang": 1.724, "bond_order": 0.48, "charge": -0.66, "hydrogen_bonds_accepted": 0, "angle_from_the_leaving_atom": 91}, {"atoms": "Si2–F3", "group": "F", "length_ang": 1.644, "bond_order": 0.59, "charge": -0.6, "hydrogen_bonds_accepted": 0, "angle_from_the_leaving_atom": 120}, {"atoms": "Si2–F4", "group": "F", "length_ang": 1.752, "bond_order": 0.43, "charge": -0.63, "hydrogen_bonds_accepted": 1, "angle_from_the_leaving_atom": 89}, {"atoms": "Si2–O13", "group": "OH", "length_ang": 1.685, "bond_order": 0.67, "charge": -0.89, "hydrogen_bonds_accepted": 1, "angle_from_the_leaving_atom": 125}], "other_changing_bonds": [{"atoms": "Si5–O10", "length_ang": 1.926, "bond_order": 0.39}, {"atoms": "O10–H14", "length_ang": 1.213, "bond_order": 0.41}, {"atoms": "O11–H14", "length_ang": 1.204, "bond_order": 0.42}]}, {"from": "intermediate 1", "to": "intermediate 3", "point": "saddle 8", "what": "Between the two ends of its descents, Si5–O11 forms.", "unstable_mode_per_cm": "117i", "that_mode_mostly_changes": ["Si5–O11"], "free_energy_at_25_C_kJ_per_mol": {"ωB97M-V": -80.4, "PBE0-D3(BJ)": -66.3, "r²SCAN-D4": -78.3, "LC-ωPBE-D3(BJ)": -68.5, "ωB97M-V in C-PCM": -85.2}, "energy_without_thermal_terms_by_ωB97M-V_kJ_per_mol": -163.9, "note": "By ωB97M-V, with the thermal terms, it lies under a neighbouring minimum, and so is no barrier from that side.", "centre": "Si2", "centre's_charge": 1.59, "centre's_neighbours": [{"atoms": "Si2–Si5", "group": "Si(F)(F)(F)(O), which leaves", "length_ang": 2.344, "bond_order": 0.78, "charge": 1.53}, {"atoms": "Si2–F1", "group": "F", "length_ang": 1.64, "bond_order": 0.59, "charge": -0.6, "hydrogen_bonds_accepted": 0, "angle_from_the_leaving_atom": 130}, {"atoms": "Si2–F3", "group": "F", "length_ang": 1.718, "bond_order": 0.47, "charge": -0.62, "hydrogen_bonds_accepted": 1, "angle_from_the_leaving_atom": 88}, {"atoms": "Si2–F4", "group": "F", "length_ang": 1.632, "bond_order": 0.6, "charge": -0.6, "hydrogen_bonds_accepted": 0, "angle_from_the_leaving_atom": 121}, {"atoms": "Si2–O9", "group": "O(O)", "length_ang": 1.766, "bond_order": 0.55, "charge": -0.56, "hydrogen_bonds_accepted": 1, "angle_from_the_leaving_atom": 84}], "other_changing_bonds": [{"atoms": "Si5–O11", "length_ang": 2.278, "bond_order": 0.22}]}, {"from": "intermediate 1", "to": "intermediate 4", "point": "held point 1", "what": "No clearly lower saddle was found for this part, in which Si5–O9 forms, while H14 moves from O9 to O12. So B3LYP-D4 held that bond at a series of lengths, and relaxed each structure from its neighbour, starting from an arrangement that the learned potential had searched for. This is that scan's highest point.", "scan's_lengths_ang": [1.88, 2.04, 2.2, 2.36, 2.51, 2.67, 2.83, 2.98, 3.14, 3.3, 3.46, 3.62, 3.79, 3.95, 4.04, 4.12], "scan's_B3LYP-D4_energies_above_a_minimum_with_the_bond_whole_kJ_per_mol": [0.0, -3.6, -5.7, -7.1, -6.8, -4.3, -0.5, 4.2, 9.3, 15.1, 16.6, 21.6, 21.7, 25.3, -4.5, -8.1], "free_energy_at_25_C_kJ_per_mol": {"ωB97M-V": -57.0, "PBE0-D3(BJ)": -47.9, "r²SCAN-D4": -51.9, "LC-ωPBE-D3(BJ)": -48.5, "ωB97M-V in C-PCM": -61.3}, "energy_without_thermal_terms_by_ωB97M-V_kJ_per_mol": -131.5, "centre": "Si2", "centre's_charge": 1.62, "centre's_neighbours": [{"atoms": "Si2–Si5", "group": "Si(F)(F)(F), which leaves", "length_ang": 2.351, "bond_order": 0.8, "charge": 1.57}, {"atoms": "Si2–F1", "group": "F", "length_ang": 1.649, "bond_order": 0.57, "charge": -0.58, "hydrogen_bonds_accepted": 1, "angle_from_the_leaving_atom": 115}, {"atoms": "Si2–F3", "group": "F", "length_ang": 1.71, "bond_order": 0.48, "charge": -0.64, "hydrogen_bonds_accepted": 0, "angle_from_the_leaving_atom": 84}, {"atoms": "Si2–F4", "group": "F", "length_ang": 1.64, "bond_order": 0.59, "charge": -0.57, "hydrogen_bonds_accepted": 1, "angle_from_the_leaving_atom": 124}, {"atoms": "Si2–O10", "group": "O(O)", "length_ang": 1.758, "bond_order": 0.56, "charge": -0.6, "hydrogen_bonds_accepted": 0, "angle_from_the_leaving_atom": 97}], "other_changing_bonds": [{"atoms": "Si5–O9", "length_ang": 3.947, "bond_order": 0}]}], "net_reaction": {"about": "That bond's reaction with the neutral reagent, between separate molecules in the continuum with no explicit water, each at 1 mol/L but for water, which is pure. The path's own products may differ from these, as by taking up water. Against eight measured equilibria, ωB97M-V's net reactions are 28 kJ/mol (109%) too favourable for the four in which HF replaces a borate's OH, and 6 (47%) off on average for the rest.", "smiles": "F[Si](F)(F)[Si](F)(F)F + OO >> F[Si](F)(F)O[Si](F)(F)F + O", "free_energy_at_25_C_kJ_per_mol": {"ωB97M-V": -582.6, "PBE0-D3(BJ)": -561.0, "r²SCAN-D4": -578.5, "LC-ωPBE-D3(BJ)": -570.4, "CCSD(T)": -600.0, "ωB97M-V in C-PCM": -585.2}, "energy_without_thermal_terms_by_ωB97M-V_kJ_per_mol": -598.9}, "other_saddles_or_held_points": {"about": "These are the structures' own B3LYP-D4 energies, with no thermal terms, above the reactants' complex. None is on the paths above.", "list": [{"between": ["an intermediate with the bond whole", "an intermediate with the bond whole"], "is_a_saddle": false, "energy_kJ_per_mol": -126.2, "changing_bonds_ang": ["Si–O 3.37"]}, {"between": ["an intermediate with the bond whole", "an adduct"], "is_a_saddle": true, "energy_kJ_per_mol": -122.1, "changing_bonds_ang": ["Si–O 2.19"]}, {"between": ["intermediate 4", "an adduct"], "is_a_saddle": true, "energy_kJ_per_mol": -118.5, "changing_bonds_ang": ["O–H 1.24", "O–H 1.18"]}, {"between": ["an intermediate with the bond whole", "an adduct"], "is_a_saddle": true, "energy_kJ_per_mol": -115.4, "changing_bonds_ang": ["Si–O 1.86", "O–H 1.55", "O–H 1.17", "O–H 1.02", "O–H 1.25"]}, {"between": ["the products' complex", "an intermediate with the bond whole"], "is_a_saddle": true, "energy_kJ_per_mol": -115.2, "changing_bonds_ang": ["Si–Si 2.44", "Si–O 2.20", "O–O 1.64"]}, {"between": ["intermediate 4", "an intermediate with the bond whole"], "is_a_saddle": true, "energy_kJ_per_mol": -107.9, "changing_bonds_ang": ["Si–O 1.86", "O–H 1.52", "O–H 1.04", "O–H 1.14", "O–H 1.30"]}, {"between": ["an adduct", "an adduct"], "is_a_saddle": true, "energy_kJ_per_mol": -71.5, "changing_bonds_ang": ["Si–O 2.22", "O–H 2.49"]}, {"between": ["an adduct", "an adduct"], "is_a_saddle": true, "energy_kJ_per_mol": 8.9, "changing_bonds_ang": ["Si–O 2.63", "Si–O 2.80", "O–H 1.49", "O–H 1.05"]}]}, "starts_in_the_search": 6648, "series": ["SiF₃ bound to a substituted Si, in which what changes is the group that leaves", "SiF₃–SiF₃ with each etchant"], "structures_ang": {"the separate cluster": ["F 0.834 2.094 0.349", "Si 0.911 0.518 0.508", "F 0.963 0.189 2.059", "F 2.277 0.031 -0.137", "Si -0.911 -0.517 -0.508", "F -0.817 -2.096 -0.377", "F -0.982 -0.163 -2.053", "F -2.276 -0.056 0.158"], "the reactants' complex": ["F -1.806 -1.596 -1.188", "Si -0.956 -0.894 -0.032", "F -1.503 0.594 0.048", "F 0.543 -0.906 -0.569", "Si -1.227 -2.067 1.941", "F -2.215 -3.299 1.681", "F 0.098 -2.744 2.506", "F -1.936 -1.240 3.101", "O 1.183 1.960 -2.066", "O 2.202 0.939 -2.340", "O -0.931 0.973 -3.224", "O 1.406 2.425 0.497", "O 0.383 0.048 2.071", "H 1.888 0.176 -1.826", "H -0.699 0.059 -3.440", "H -0.104 1.354 -2.769", "H 1.056 1.640 0.950", "H 1.307 2.228 -0.493", "H 0.054 0.606 2.794", "H 1.259 -0.256 2.359"], "saddle 1": ["F -0.834 -1.583 -0.981", "Si -0.355 -0.739 0.291", "F -1.178 0.618 0.258", "F 1.215 -0.551 0.105", "Si -0.828 -1.946 2.206", "F 0.435 -2.441 3.045", "F -1.897 -1.282 3.185", "F -1.538 -3.324 1.780", "O 0.425 1.108 -2.184", "O 1.649 0.474 -2.682", "O -1.513 0.054 -3.547", "O 0.312 0.301 2.622", "O 1.226 2.744 -0.329", "H 1.915 -0.089 -1.935", "H -0.748 0.455 -3.008", "H -1.743 -0.756 -3.071", "H -0.186 0.990 3.090", "H 1.203 0.303 3.008", "H 1.527 3.544 -0.783", "H 0.914 2.121 -1.070"], "intermediate 1": ["F 1.871 1.889 0.883", "Si 0.565 2.016 -0.116", "F 1.526 1.831 -1.468", "F 0.211 3.572 -0.540", "Si -0.908 2.171 1.749", "F -0.934 0.992 2.866", "F -2.475 2.517 1.503", "F -0.476 3.440 2.685", "O -0.296 0.647 -0.712", "O -1.397 0.241 0.120", "O 0.848 -3.232 -0.798", "O -0.472 -1.952 1.198", "O 0.370 -1.249 -2.616", "H -1.045 -0.614 0.536", "H 0.706 -2.573 -1.525", "H 0.395 -4.038 -1.092", "H 0.028 -2.463 0.507", "H 0.182 -1.733 1.879", "H 1.164 -0.935 -3.075", "H 0.138 -0.528 -1.987"], "saddle 2": ["F 1.393 0.689 1.270", "Si 1.251 -0.049 -0.195", "F 1.441 -1.560 0.569", "F 2.757 -0.058 -0.845", "Si -0.230 -1.024 -1.711", "F -1.605 -0.286 -2.122", "F -0.752 -2.483 -1.237", "F 0.421 -1.391 -3.154", "O 0.821 1.586 -0.784", "O 0.546 1.525 -2.201", "O -1.443 2.504 0.516", "O -0.196 -1.754 2.845", "O -1.319 -0.283 0.738", "H 1.413 1.720 -2.600", "H -1.183 3.066 1.262", "H -0.608 2.332 0.024", "H -0.626 -2.615 2.961", "H 0.495 -1.907 2.173", "H -1.486 0.671 0.888", "H -1.089 -0.681 1.604"], "intermediate 2": ["F -2.167 0.994 2.221", "Si -0.617 0.867 1.552", "F 0.040 0.155 2.925", "F -0.162 2.409 2.093", "Si -1.311 1.717 -0.558", "F -0.520 1.285 -1.919", "F -1.121 3.345 -0.663", "F -2.879 1.616 -0.998", "O -0.819 -0.800 0.954", "O -1.538 -0.826 -0.302", "O 2.297 -1.409 -0.049", "O 0.336 -1.989 -1.913", "O 1.237 0.850 0.766", "H -0.882 -1.252 -0.911", "H 1.645 -1.701 -0.730", "H 2.278 -2.100 0.631", "H 0.179 -2.919 -2.144", "H 0.468 -1.535 -2.761", "H 1.895 1.329 1.296", "H 1.641 -0.038 0.509"], "saddle 3": ["F -0.225 -2.463 -0.942", "Si 0.094 -1.743 0.508", "F -1.054 -2.655 1.340", "F 1.333 -2.749 0.995", "Si 0.233 -0.028 2.222", "F 1.350 -0.336 3.381", "F 0.675 1.482 1.815", "F -1.080 0.213 3.150", "O -1.932 -0.087 -0.844", "O -0.885 -0.311 0.370", "O 1.558 -0.758 -0.374", "O 1.235 1.266 -1.961", "O -1.124 2.444 -1.321", "H -2.758 -0.228 -0.350", "H 2.259 -1.305 -0.763", "H 1.374 0.011 -1.013", "H 1.146 0.998 -2.889", "H 0.398 1.759 -1.750", "H -1.537 1.571 -1.097", "H -1.059 2.918 -0.478"], "the products' complex": ["F 0.657 -2.190 1.730", "Si 0.088 -2.045 0.211", "F 1.056 -3.300 -0.310", "F -1.253 -2.839 -0.260", "Si 1.361 0.535 -1.107", "F 2.420 0.605 -2.353", "F 2.640 0.266 -0.033", "F 0.093 0.899 -2.241", "O 0.680 -0.933 -0.797", "O -2.333 0.402 -1.027", "O 0.958 1.907 -0.229", "O -1.127 -0.811 0.978", "O 0.026 1.169 2.262", "H -1.557 0.656 -1.571", "H 0.222 2.414 -0.604", "H -2.770 1.237 -0.800", "H -1.673 -0.332 0.279", "H -0.705 -0.093 1.549", "H 0.470 1.553 1.469", "H 0.746 0.899 2.854"], "saddle 4": ["F 2.005 -2.435 0.075", "Si 1.949 -1.010 0.863", "F 1.373 -1.592 2.266", "F 3.553 -0.806 1.001", "Si 1.328 1.328 1.299", "F -0.245 1.598 1.602", "F 2.000 1.957 2.644", "F 1.705 2.465 0.214", "O 1.003 -0.160 -0.225", "O 0.422 -0.857 -1.614", "O -2.556 0.601 0.099", "O -1.167 1.309 -2.180", "O -1.592 -1.981 -0.150", "H -0.087 -0.055 -1.907", "H -1.965 0.976 0.771", "H -2.297 -0.352 0.056", "H -1.718 1.155 -1.372", "H -0.705 2.145 -2.013", "H -2.138 -2.592 -0.667", "H -0.867 -1.695 -0.762"], "intermediate 3": ["F -1.479 -1.882 2.192", "Si -0.807 -0.962 1.011", "F 0.725 -1.686 1.325", "F -2.375 -0.353 0.604", "Si -0.052 1.185 1.492", "F 1.392 1.473 2.196", "F -0.774 2.511 0.872", "F -0.877 1.325 2.955", "O -0.655 -1.698 -0.536", "O -1.642 -1.416 -1.555", "O 2.844 -0.693 -0.152", "O -0.394 0.941 -2.414", "O 1.004 1.242 -0.191", "H -2.404 -1.071 -1.040", "H 2.253 -1.302 0.333", "H 2.987 -1.113 -1.015", "H -0.913 0.121 -2.249", "H -1.057 1.639 -2.536", "H 1.747 0.574 -0.248", "H 0.477 1.167 -1.045"], "intermediate 4": ["F -3.039 2.107 0.126", "Si -1.503 1.617 0.482", "F -1.133 3.148 1.085", "F -0.646 1.856 -0.920", "Si -0.446 0.260 2.094", "F -1.392 -0.443 3.237", "F 0.226 1.374 3.158", "F 0.963 -0.616 2.069", "O -1.068 -0.900 0.758", "O -2.046 -0.059 0.076", "O 2.687 -1.493 0.021", "O 0.344 -1.775 -1.084", "O -0.123 0.001 -2.914", "H -0.260 -1.413 -0.278", "H 2.338 -1.081 0.834", "H 3.259 -0.820 -0.382", "H 0.215 -1.117 -1.850", "H 1.300 -1.682 -0.759", "H 0.652 0.278 -3.427", "H -0.331 0.756 -2.328"], "saddle 5": ["F 0.193 2.104 -1.113", "Si 1.219 1.370 -0.060", "F 2.512 0.859 -0.940", "F 2.002 2.795 0.364", "Si 0.286 0.668 1.982", "F -1.224 0.801 2.630", "F 0.889 1.828 3.043", "F 1.028 -0.582 2.746", "O -0.483 -0.424 0.704", "O 0.477 -0.319 -0.391", "O -1.156 -0.522 -2.399", "O 1.994 -2.584 -0.057", "O -2.688 -0.056 -0.606", "H -0.379 -0.512 -1.745", "H -2.033 -0.286 -1.612", "H -1.246 -1.434 -2.724", "H 2.050 -2.693 0.904", "H 1.470 -1.758 -0.181", "H -1.931 -0.124 0.068", "H -2.980 0.872 -0.612"], "saddle 6": ["F 1.275 2.693 -1.837", "Si 0.066 1.526 -1.495", "F -0.861 2.687 -0.782", "F -0.314 1.433 -3.096", "Si 1.648 0.117 -0.498", "F 3.114 0.688 -0.016", "F 2.294 -0.292 -2.028", "F 1.393 -1.482 -0.183", "O 1.025 0.324 1.231", "O 0.998 1.731 1.572", "O -1.457 -0.415 1.155", "O -1.671 -3.048 1.215", "O -1.248 0.286 -1.156", "H 1.864 1.857 1.999", "H -0.503 -0.181 1.397", "H -1.533 -1.417 1.201", "H -0.931 -3.447 0.728", "H -1.601 -3.413 2.112", "H -1.449 -0.106 0.057", "H -2.108 0.460 -1.575"], "saddle 7": ["F 2.097 -1.312 1.548", "Si 1.691 -0.626 0.019", "F 3.283 -0.586 -0.388", "F 1.314 0.085 -1.537", "Si 0.713 1.236 1.051", "F 2.132 2.152 0.920", "F 0.624 1.483 2.665", "F -0.172 2.370 0.270", "O -2.047 0.835 1.817", "O -0.892 0.187 1.230", "O -1.692 -1.130 -0.629", "O -1.151 0.482 -2.649", "O 0.869 -2.017 -0.458", "H -1.342 -0.448 0.299", "H 0.907 -2.728 0.201", "H -0.890 -1.704 -0.729", "H -0.215 0.479 -2.353", "H -2.117 0.373 2.672", "H -1.655 -0.522 -1.430", "H -1.456 1.393 -2.519"], "saddle 8": ["F 0.331 -0.213 -1.894", "Si -1.027 -0.182 -0.975", "F -1.217 1.491 -1.312", "F -2.316 -0.570 -1.897", "Si -1.299 0.335 1.296", "F -0.831 -0.616 2.518", "F -1.324 1.876 1.786", "F -2.923 0.062 1.452", "O -0.756 -1.826 -0.389", "O -0.635 -2.849 -1.427", "O 0.938 0.768 1.288", "O 1.258 2.699 -0.638", "O 1.826 -1.787 0.838", "H 0.310 -2.807 -1.661", "H 2.468 -1.933 0.127", "H 1.454 -0.053 1.100", "H 1.216 3.586 -0.248", "H 0.372 2.549 -1.018", "H 0.954 -1.980 0.433", "H 1.199 1.451 0.622"], "held point 1": ["F -0.680 1.753 -0.286", "Si -0.162 0.853 0.995", "F 0.813 2.168 1.490", "F 1.192 -0.064 0.878", "Si -1.294 1.260 3.015", "F -2.401 0.187 3.475", "F -2.093 2.658 2.980", "F -0.328 1.395 4.296", "O -0.808 -1.806 0.576", "O -1.213 -0.425 0.403", "O 2.783 -1.319 -1.140", "O 0.203 -2.074 -1.900", "O -0.922 0.314 -2.810", "H -0.414 -1.994 -0.324", "H 2.418 -0.772 -0.422", "H 3.221 -0.689 -1.733", "H -0.177 -1.252 -2.289", "H 1.151 -1.855 -1.747", "H -0.384 0.801 -3.452", "H -0.905 0.863 -2.005"]}, "run_times": ["search by a learned potential (OrbMol-v2) plus a model of solvation, 5 runs (12 to 20 atoms): 128 to 1,502 s each on 16 vCPUs (AMD EPYC).", "convergence of saddles, with the descents to their ends, by B3LYP-D4 in C-PCM water, in PySCF, 22 runs (20 atoms): 70 to 1,089 s each on 8 vCPUs (AMD EPYC, Intel Xeon).", "relaxation of the lowest candidates by B3LYP-D4 in C-PCM water, in PySCF, 10 runs (20 atoms): 51 to 485 s each on 8 vCPUs (AMD EPYC, Intel Xeon).", "vibrations by B3LYP-D4 in C-PCM water, in PySCF, 15 runs (20 atoms): 405 to 897 s each on 16 vCPUs (AMD EPYC, Intel Xeon).", "def2-TZVPD single points in PySCF, in four functionals in SMD water, and in ωB97M-V also in C-PCM and a vacuum, 23 runs (3 to 20 atoms): 18 to 1,171 s each on 4 vCPUs (AMD EPYC, Intel Xeon).", "relaxed scan of a bond by B3LYP-D4 in C-PCM water, in PySCF, 2 runs (20 atoms): 622 to 1,186 s each on 8 vCPUs (Intel Xeon).", "search by a learned potential (OrbMol-v2) plus a model of solvation, 4 runs (3 to 9 atoms): 10 to 60 s each on 4 vCPUs (AMD EPYC).", "relaxation of the lowest candidates by B3LYP-D4 in C-PCM water, in PySCF, 6 runs (3 to 12 atoms): 17 to 391 s each on 4 vCPUs (AMD EPYC).", "vibrations by B3LYP-D4 in C-PCM water, in PySCF, 6 runs (3 to 12 atoms): 7 to 212 s each on 4 vCPUs (AMD EPYC, Intel Xeon).", "search by a learned potential (OrbMol-v2) plus a model of solvation, with no result as it stopped with an error: 42 s on 16 vCPUs (Intel Xeon)."]}